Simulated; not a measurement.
{"formula": "CuCoAlO4", "space_group": "P4_122", "property": "band gap and magnetic moments under pressure", "method": {"name": "r²SCAN+U (U = 2.3 eV on Co), from cells of slightly less and more volume with the shape and atoms relaxed, at 0 K", "program": "dft", "known_error": "In our tests of r²SCAN on nine mostly stiff crystals without moments, the gap's dE/d ln V was on average 1.0 eV from the measured one and its dE/dP 7 meV per GPa, though a soft crystal's error per GPa can be many times that, and those tests say nothing of a magnet's slopes."}, "notes": ["The remaining notes are on the crystal's structure and ground state.", "r²SCAN binds monovalent Cu in oxides too weakly against divalent Cu and the metal, by about 0.1 eV for each Cu atom in our test against measurement. So it makes Cu₂O unstable against CuO and Cu, though the real one is stable.", "r²SCAN+U can choose the wrong magnetic order, or give one to a crystal that really has none."], "caution": "Some of these results are doubtful; see the notes after them.", "values": {"gap_slope_with_pressure_meV_per_GPa": -2.8, "gap_slope_with_log_volume_eV": 0.54, "least_direct_gap_slope_with_log_volume_eV": 0.5, "log_moment_slope_with_log_volume": 0.26, "hydrostatic_bulk_modulus_GPa": 198}, "structure": {"cell": {"a": 5.793, "c": 8.165}, "sites": [["Cu", "4a", 0, 0.2549, 0], ["Co", "4c", 0.2485, 0.2485, 0.375], ["Al", "4b", 0.5, 0.2547, 0], ["O", "8d", 0.0305, 0.2602, 0.7571], ["O", "8d", 0.2606, 0.4799, 0.983]], "relaxed_in": "r²SCAN+U (U = 2.3 eV on Co)", "starting_structure": "a calculated one from the Open Quantum Materials Database"}, "ground_state": {"method": "r²SCAN+U", "program": "dft", "energy_above_hull_meV_per_atom": 18, "band_gap_eV": 0.77, "magnetic_order": "antiferromagnetic", "kind_of_order_is_decided_in_this_method": false}, "notes_on_the_results": {"notes": ["With 2% less and more volume (steps of 0.02 in ln V), and the shape and atoms relaxed, in the same magnetic order, the pressure changes by +4.13 and −3.78 GPa, which is a bulk modulus of 198 GPa. Each 1% of volume changes a by 0.33% and c by 0.34%.", "The r²SCAN+U gap changes by −11 meV when squeezed and by +11 meV when stretched, so dE/d ln V is 0.54 eV and dE/dP is −2.8 meV per GPa.", "The least direct gap changes by −10 meV when squeezed and by +10 meV when stretched, so its dE/d ln V is 0.50 eV and its dE/dP is −2.5 meV per GPa.", "The integral of the spin density's size, which is 0.66 μB per atom, changes by −0.53% when squeezed and by +0.51% when stretched, so d ln m/d ln V is 0.26.", "A slope of under 1 eV in the volume is within the method's error, so even its sign is unsure.", "The remaining notes are on the crystal's structure and ground state.", "One compound that might be among its lowest competing phases, Cu₅Co₁₉O₃₂ (structure by analogy, space group R3m, with 56 atoms in its primitive cell), went uncalculated, so the energy above the hull may be too low.", "The magnetic order is undecided, since the lowest states are too close to rank with confidence.", "The gap depends on the order: in r²SCAN+U and on the same k-points, another state, with a net moment of 1.0 μB per formula unit, has a gap that is 0.24 eV narrower.", "The crystal has moments on Cu, which has no U, and in our tests on such compounds the gap in r²SCAN+U was typically a third of HSE06's."]}, "run_times": {"this_property": ["r²SCAN+U relaxation in a fixed cell, 6 runs (56 atoms, 80 k-points, spin-polarised): from 89 s (2 steps) to 2.6 min (4 steps) on 16 vCPUs (AMD EPYC), summing to 12 min.", "r²SCAN+U single point with band energies, 3 runs (56 atoms, 80 k-points, bands at 35 k-points, spin-polarised): 99 s to 1.9 min each on 16 vCPUs (AMD EPYC), summing to 5.2 min.", "Together these used 4.7 vCPU-hours."]}}